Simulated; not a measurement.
{"formula": "Fe6GaAl", "space_group": "P4/mmm", "property": "phonon-limited electrical resistivity", "method": {"name": "An attempt at harmonic phonons and their coupling to each spin's electrons by linear response in PBEsol, without spin–orbit coupling", "program": "dft", "known_error": "It leaves out magnons and disorder of the spins, and in our tests it gave 0.24 to 0.79 times the measured resistivities of seven magnets that are ordered at 300 K, and Fe's current a polarisation of 21%, against 77% measured in a film (arXiv:2412.20531)."}, "notes": ["It's in PBEsol since we don't run r²SCAN's linear response on magnets.", "The remaining notes are on the crystal's structure and ground state.", "r²SCAN puts the magnetic metals Cr, Fe and Co too low in energy beside many of their compounds, so one that has been made can seem unstable, most of all where that element is among its competing phases.", "r²SCAN can give a metal moments that are too large, or that the real one lacks, and can choose the wrong order."], "structure": {"cell": {"a": 3.658, "c": 7.22}, "sites": [["Fe", "1a", 0, 0, 0], ["Fe", "1b", 0, 0, 0.5], ["Fe", "4i", 0, 0.5, 0.2502], ["Ga", "1c", 0.5, 0.5, 0], ["Al", "1d", 0.5, 0.5, 0.5]], "relaxed_in": "r²SCAN", "starting_structure": "a guess, made by putting other elements into another crystal's structure, and relaxing or resizing it with learned potentials"}, "values": {"resistivity_300K_microohm_cm": null}, "ground_state": {"method": "r²SCAN", "program": "dft", "energy_above_hull_meV_per_atom": 7, "magnetic_order": "ferromagnetic"}, "notes_on_the_results": {"notes": ["No value is given. Its phonons are real at the calculated wavevectors but come out imaginary between them, which can be a sign of a nearly unstable crystal, or only of interpolating a magnet's phonons. One such is 0.5i meV, at q = (0.07, 0.07, 0) in the reciprocal axes of the cell that is given, which may be a real instability or the interpolation's fault. There were 2 runs, in which the phonons' mesh, the k-points and the Fermi surface's mesh stood for supercells of the following widths. At 12, 37 and 100 Å, some phonons came out imaginary between the calculated wavevectors. At 14, 29 and 101 Å, the same happened. No larger mesh was tried, by our limits on a calculation's memory and time. For the linear response, the crystal was first relaxed again in PBEsol, where its volume is 3.4% smaller. The moments within its atoms' spheres are 12% below the ground state's, and its net moment is 13.58 μB per formula unit, against the ground state's 14.48."]}, "run_times": {"this_property": ["PBEsol single point, 2 runs (8 atoms, spin-polarised): 6 s (100 k-points) and 18 s (968 k-points) on 4 vCPUs (AMD EPYC).", "PBEsol relaxation (8 atoms, 384 k-points, spin-polarised, 7 steps): 23 s on 4 vCPUs (AMD EPYC).", "PBEsol DFPT electron–phonon coupling with its ground state and Boltzmann resistivity, stopped early after an imaginary phonon, 2 runs (8 atoms, spin-polarised): 27 min (432 k-points, 16-point q-mesh) and 28 min (256 k-points, 32-point q-mesh) on 60 vCPUs (Intel Xeon).", "Together these used 55 vCPU-hours."]}}